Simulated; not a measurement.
{"formula": "GeSi", "space_group": "F-43m", "property": "a dopant's or impurity's charge states, levels and formation energy", "of": {"defect": "interstitial C"}, "series": ["Guests between the atoms in GeSi (F-43m)", "C between the atoms in different crystals"], "results": {"r²SCAN": {"method": {"name": "r²SCAN supercell at one k-point, searched from several starting structures in PBEsol, corrected for its size, and set against HSE06's band edges, with the energies of the states that are stable or nearly so from a larger supercell of 128 atoms at four k-points", "program": "VASP 6.6.1 for the supercells and the alignment of the band edges, and our DFT code for the host's permittivities, gap in HSE06 and competing phases, with our own scripts for the search, the relaxations and the size correction", "known_error": "As it's run here, against 10 measured levels of interstitials (all in Si or Ge), this method was 0.08 eV off on average, or 7% of the gap (18% at worst), where guessing mid-gap is 27% off. Any that it didn't find in the gap (2) count as at its edge. That passed our mark. The tests of the method as it's run here weren't blind: the calculation, and our rules for which values count, were refined after results on those cases had been seen, though nothing was fitted to them. Formation energies were checked only for 8 interstitial 3d metals in Si, and were 0.43 eV (16%) from measured ones on average, and mostly too low.", "formation_energies": "They are VASP's, all lowered by 0.02 eV, which is our DFT code's difference from it on single points at a charge of 0, each with its own elements. That is because VASP's PAW files here are lighter."}, "values": {"host_band_gap_in_HSE06_eV": 1.09, "stable_charges": [1, 0, -1], "transition_levels": [{"charges": "+1/0", "above_valence_band_eV": 0.36, "below_conduction_band_eV": 0.74}, {"charges": "0/-1", "above_valence_band_eV": 0.89, "below_conduction_band_eV": 0.21}], "formation_energy_with_fermi_level_at_valence_band_top_eV": {"+1": 4.21, "0": 4.57, "-1": 5.45, "-2": 6.69}, "formation_energy_with_fermi_level_in_mid_gap_eV": 4.57, "growth_for_these_energies": {"favours_the_defect": "most", "chemical_potentials_from_elements_at_0_K_eV": {"C": -0.59}, "in_equilibrium_with": ["the phases into which the crystal would decompose, in its place", "elemental Si", "solid SiC from the Materials Project"]}, "unpaired_electrons": {"+1": 1, "0": 0, "-1": 1}, "capture_of_a_carrier": {"check_of_the_relaxation_energy": {"method": "r²SCAN in VASP, on its own structures, corrected for each cell's size", "in_the_first_supercell_at_one_k_point_eV": 0.13, "in_128_atoms_with_four_k_points_eV": 0.09}, "charge_before": 1, "captures": "electron", "zero_phonon_line_eV": 0.74, "relaxation_energy_eV": 0.13, "mean_phonon_energy_meV": 47, "huang_rhys_factor": 2.8, "classical_barrier_to_nonradiative_capture_eV": 0.69, "emission_peak_if_radiative_eV": 0.6, "emission_width_at_300_K_eV": 0.22}}, "bader_charges": {"method": "Bader's partition of r²SCAN's density in our DFT code, on VASP's structures and spins, in units of e. They are usually much smaller than formal charges.", "by_the_cell's_charge": {"+1": {"guest": -2.03, "nearest_neighbours": [{"element": "Ge", "count": 1, "mean_charge": -0.03, "in_the_perfect_crystal": -0.34}, {"element": "Si", "count": 2, "mean_charge": 1.05, "in_the_perfect_crystal": 0.34}]}, "0": {"guest": -2.37, "nearest_neighbours": [{"element": "Ge", "count": 1, "mean_charge": 0.07, "in_the_perfect_crystal": -0.34}, {"element": "Si", "count": 2, "mean_charge": 1.22, "in_the_perfect_crystal": 0.34}]}, "−1": {"guest": -2.36, "nearest_neighbours": [{"element": "Ge", "count": 1, "mean_charge": 0.02, "in_the_perfect_crystal": -0.34}, {"element": "Si", "count": 2, "mean_charge": 1.28, "in_the_perfect_crystal": 0.34}]}}}, "second_code": {"method": "Our DFT code repeated the stable states in r²SCAN as single points on VASP's structures and spins, with its own PAW files and its own energies of the elements. It then searched each for a lower electronic state, with the spin free and the atoms held. The structures, the band edges, any change in a larger supercell and any hydrogen-like estimate are taken from the first calculation, so those aren't checked.", "levels_above_valence_band": {"(+1/0)": {"VASP_eV": 0.36, "dft_eV": 0.34, "difference_as_percent_of_the_gap": -1.6}, "(0/−1)": {"VASP_eV": 0.89, "dft_eV": 0.89, "difference_as_percent_of_the_gap": 0.1}}, "formation_energy_from_the_elements_in_mid_gap": {"VASP_eV": 4.0, "dft_eV": 3.98, "difference_as_percent": -0.5}, "search_by_charge": {"+1": "It found no state more than 0.05 eV lower.", "0": "It found no state more than 0.05 eV lower.", "−1": "It found no state more than 0.05 eV lower."}}, "g0w0": {"method": "Our DFT code ran G₀W₀ from r²SCAN, without spin–orbit coupling, on the host's own cell, with a k-mesh of 4×4×4, and on the defect's closed shells, with the supercell's 54 sites and one k-point. A closed shell's quasiparticle gives the level with the atoms held, and our own code corrects that for the cell's size, taking its charge as a point. VASP's energy of the relaxation that follows is added where an electron leaves, and subtracted where one arrives. A level that takes several electrons at once is the mean of its steps. These levels weren't converged in the cell's size or checked against measurements, and a d or f level can depend strongly on the functional from which G₀W₀ starts.", "host's_gap_eV": 1.18, "levels": {"(+1/0)": {"r²SCAN's_level_as_percent_of_HSE06's_gap": 33, "G₀W₀'s_level_above_its_valence_band_eV": 0.46, "as_percent_of_its_gap": 39, "steps": [{"from_charge": 0, "to_charge": 1, "G₀W₀'s_level_with_the_atoms_held_eV": 0.29, "r²SCAN's_relaxation_energy_eV": 0.16, "change_in_a_larger_supercell_eV": 0.02}]}, "(0/−1)": {"r²SCAN's_level_as_percent_of_HSE06's_gap": 81, "G₀W₀'s_level_above_its_valence_band_eV": 0.97, "as_percent_of_its_gap": 82, "steps": [{"from_charge": 0, "to_charge": -1, "G₀W₀'s_level_with_the_atoms_held_eV": 1.26, "r²SCAN's_relaxation_energy_eV": 0.2, "change_in_a_larger_supercell_eV": -0.09}]}}}}, "HSE06": {"method": {"name": "HSE06 supercell at one k-point, with the atoms relaxed from where r²SCAN left them after a search in PBEsol, and corrected for its size, with r²SCAN's changes of energy in a larger supercell of 128 atoms at four k-points", "program": "Our DFT code, after the semilocal runs in VASP 6.6.1, with our own scripts for the search, the relaxations and the size correction", "known_error": "As it's run here, against 9 measured levels of interstitials (all in Si or Ge), this method was 0.13 eV off on average, or 12% of the gap (28% at worst), where guessing mid-gap is 26% off. Any that it didn't find in the gap (2) count as at its edge. That missed our pass mark, since it lacked over a fifth of the levels. It gave no value for 1 more. The tests of the method as it's run here weren't blind: the calculation, and our rules for which values count, were refined after results on those cases had been seen, though nothing was fitted to them."}, "values": {"host_band_gap_eV": 1.09, "stable_charges": [1, 0, -1], "transition_levels": [{"charges": "+1/0", "above_valence_band_eV": 0.3, "below_conduction_band_eV": 0.8}, {"charges": "0/-1", "above_valence_band_eV": 0.91, "below_conduction_band_eV": 0.18}], "capture_of_a_carrier": {"check_of_the_relaxation_energy": {"method": "r²SCAN in VASP, on its own structures, corrected for each cell's size", "in_the_first_supercell_at_one_k_point_eV": 0.13, "in_128_atoms_with_four_k_points_eV": 0.09}, "charge_before": 1, "captures": "electron", "zero_phonon_line_eV": 0.8, "relaxation_energy_eV": 0.14, "mean_phonon_energy_meV": 49, "huang_rhys_factor": 2.9, "classical_barrier_to_nonradiative_capture_eV": 0.75, "emission_peak_if_radiative_eV": 0.65, "emission_width_at_300_K_eV": 0.23}}}, "DD-RSH-CAM": {"method": {"name": "DD-RSH-CAM supercell at one k-point, with the atoms relaxed from where r²SCAN left them after a search in PBEsol, and corrected for its size, with r²SCAN's changes of energy in a larger supercell of 128 atoms at four k-points", "program": "Our DFT code, after the semilocal runs in VASP 6.6.1, with our own scripts for the search, the relaxations and the size correction", "known_error": "As it's run here, against 9 measured levels of interstitials (all in Si or Ge), this method was 0.23 eV off on average, or 20% of the gap (54% at worst), and mostly too high, where guessing mid-gap is 26% off. Any that it didn't find in the gap (2) count as at its edge. That missed our pass mark, since it lacked over a fifth of the levels. It gave no value for 1 more. The tests of the method as it's run here weren't blind: the calculation, and our rules for which values count, were refined after results on those cases had been seen, though nothing was fitted to them."}, "values": {"host_band_gap_eV": 1.01, "stable_charges": [1, 0, -1], "transition_levels": [{"charges": "+1/0", "above_valence_band_eV": 0.3, "below_conduction_band_eV": 0.71}, {"charges": "0/-1", "above_valence_band_eV": 0.86, "below_conduction_band_eV": 0.15}], "capture_of_a_carrier": {"check_of_the_relaxation_energy": {"method": "r²SCAN in VASP, on its own structures, corrected for each cell's size", "in_the_first_supercell_at_one_k_point_eV": 0.13, "in_128_atoms_with_four_k_points_eV": 0.09}, "charge_before": 1, "captures": "electron", "zero_phonon_line_eV": 0.71, "relaxation_energy_eV": 0.15, "mean_phonon_energy_meV": 47, "huang_rhys_factor": 3.1, "classical_barrier_to_nonradiative_capture_eV": 0.54, "emission_peak_if_radiative_eV": 0.56, "emission_width_at_300_K_eV": 0.23}}}}, "agreement": "The functionals r²SCAN, HSE06 and DD-RSH-CAM agree that this defect can turn positive (a donor level) or negative (an acceptor level), and that it is stable at a charge of +1, 0 and −1. A level counts here however deep it is, and needn't dope the crystal. Of the levels that can be compared, (+1/0) differs most: r²SCAN, HSE06 and DD-RSH-CAM put it 33%, 28% and 30% of the way up their gaps, and differ by 5% of the gap. These results aren't independent: the hybrids start from r²SCAN's structures and spins, or from each other's, and try no other charge, and r²SCAN takes HSE06's band edges.", "formation_energy_from_the_elements_in_mid_gap": {"about": "The guest comes from its element at 0 K, and any atom that it replaces returns to its own, so no compound limits their chemical potentials. The Fermi level is in the middle of HSE06's gap, and each method has its own lowest charge there. The elements have r²SCAN's structures and magnetic orders in each method, but for weak moments and moves worth under 0.05 eV, and any change that r²SCAN found in a larger supercell is added in each. Unless it's noted otherwise, the r²SCAN and rev-vdW-DF2 values are VASP's, shifted by our DFT code's difference from it on single points in r²SCAN. The HSE06 value comes from the same code and supercells as its levels, with no dispersion forces. The rev-vdW-DF2 value comes from single points in VASP on r²SCAN's structures and spins, at each charge within 0.5 eV of the lowest in r²SCAN. HSE06's and rev-vdW-DF2's formation energies haven't been checked against measurements.", "r²SCAN": {"program": "VASP, shifted towards our DFT code", "charge": 0, "energy_eV": 3.98}, "HSE06": {"program": "our DFT code", "charge": 0, "energy_eV": 4.17, "by_charge_with_fermi_level_at_valence_band_top_eV": {"+1": 3.87, "0": 4.17, "−1": 5.08}}, "rev-vdW-DF2": {"program": "VASP, shifted towards our DFT code", "charge": 0, "energy_eV": 3.8}, "agreement": {"on_the_sign": "they agree", "spread_eV": 0.37, "spread_as_percent_of_the_mean_size": 9}}, "explaining_quantities": {"about": "These are for the first supercell, and the charges that came out stable, except those whose energy is only an estimate. Each functional relaxes from the last one's structure, and stops once it's predicted to gain under 8 meV more (16 in r²SCAN, after its first step), so distances may be a few hundredths of an Å off its own minimum, or still the last one's. One k-point can split bonds that should be equal, by as much as 6% for a soft centre in a narrow gap, and so a splitting of that size doesn't show a real distortion. A guest's move off its site may be false too. Orbitals are Kohn–Sham ones at the supercell's one k-point, which misses the band edges, and count from that functional's own valence-band top with no correction for the cell's charge, so they aren't transition levels. The nearest atoms needn't all be bonded.", "host_band_edges_on_r²SCAN's_structure_with_the_mean_potentials_aligned": {"r²SCAN": {"valence_band_top_eV": 0.0, "conduction_band_bottom_eV": 0.78}, "HSE06": {"valence_band_top_eV": -0.21, "conduction_band_bottom_eV": 0.89}}, "host_static_permittivity_in_r²SCAN_principal_values": [13.0, 13.0, 13.0], "r²SCAN": {"moments_and_shares": "within VASP's atomic spheres", "by_charge": {"+1": {"nearest_atoms_Å": {"Si": [1.82, 1.82], "Ge": [1.9, 3.26]}, "largest_move_of_a_host_atom_Å": 0.75, "the_cell's_moment_μB": 1, "moment_on_the_guest_μB": 0.35, "highest_filled_orbital": {"eV": -0.37, "percent_on_the_guest": 1}, "lowest_empty_orbital": {"eV": 0.48, "percent_on_the_guest": 41}}, "0": {"nearest_atoms_Å": {"Si": [1.77, 1.78], "Ge": [1.87, 3.19]}, "largest_move_of_a_host_atom_Å": 0.66, "the_cell's_moment_μB": 0, "highest_filled_orbital": {"eV": 0.13, "percent_on_the_guest": 41}, "lowest_empty_orbital": {"eV": 0.86, "percent_on_the_guest": 3}}, "-1": {"nearest_atoms_Å": {"Si": [1.77, 1.78], "Ge": [1.92, 3.1]}, "largest_move_of_a_host_atom_Å": 0.82, "the_cell's_moment_μB": 1, "moment_on_the_guest_μB": 0.03, "highest_filled_orbital": {"eV": 0.39, "percent_on_the_guest": 15}, "lowest_empty_orbital": {"eV": 0.9, "percent_on_the_guest": 4}}}}, "HSE06": {"moments_and_shares": "Hirshfeld's and Voronoi's, in our DFT code", "by_charge": {"+1": {"nearest_atoms_Å": {"Si": [1.82, 1.82], "Ge": [1.89, 3.28]}, "largest_move_of_a_host_atom_Å": 0.75, "the_cell's_moment_μB": 1, "moment_on_the_guest_μB": 0.49, "highest_filled_orbital": {"eV": -0.45, "percent_on_the_guest": 1}, "lowest_empty_orbital": {"eV": 0.8, "percent_on_the_guest": 40}}, "0": {"nearest_atoms_Å": {"Si": [1.77, 1.78], "Ge": [1.85, 3.2]}, "largest_move_of_a_host_atom_Å": 0.66, "the_cell's_moment_μB": 0, "highest_filled_orbital": {"eV": 0.04, "percent_on_the_guest": 38}, "lowest_empty_orbital": {"eV": 1.25, "percent_on_the_guest": 3}}, "-1": {"nearest_atoms_Å": {"Si": [1.77, 1.77], "Ge": [1.88, 3.12]}, "largest_move_of_a_host_atom_Å": 0.79, "the_cell's_moment_μB": 1, "moment_on_the_guest_μB": 0.04, "highest_filled_orbital": {"eV": 0.44, "percent_on_the_guest": 8}, "lowest_empty_orbital": {"eV": 1.27, "percent_on_the_guest": 3}}}}, "DD-RSH-CAM": {"moments_and_shares": "Hirshfeld's and Voronoi's, in our DFT code", "by_charge": {"+1": {"nearest_atoms_Å": {"Si": [1.82, 1.82], "Ge": [1.89, 3.28]}, "largest_move_of_a_host_atom_Å": 0.75, "the_cell's_moment_μB": 1, "moment_on_the_guest_μB": 0.49, "highest_filled_orbital": {"eV": -0.42, "percent_on_the_guest": 1}, "lowest_empty_orbital": {"eV": 0.79, "percent_on_the_guest": 39}}, "0": {"nearest_atoms_Å": {"Si": [1.77, 1.77], "Ge": [1.86, 3.19]}, "largest_move_of_a_host_atom_Å": 0.65, "the_cell's_moment_μB": 0, "highest_filled_orbital": {"eV": 0.04, "percent_on_the_guest": 37}, "lowest_empty_orbital": {"eV": 1.2, "percent_on_the_guest": 3}}, "-1": {"nearest_atoms_Å": {"Si": [1.77, 1.77], "Ge": [1.9, 3.1]}, "largest_move_of_a_host_atom_Å": 0.81, "the_cell's_moment_μB": 1, "moment_on_the_guest_μB": 0.05, "highest_filled_orbital": {"eV": 0.39, "percent_on_the_guest": 9}, "lowest_empty_orbital": {"eV": 1.13, "percent_on_the_guest": 4}}}}}, "structure": {"host": {"relaxed_in": "r²SCAN", "relaxed_by": "our DFT code", "cell": {"a": 5.547}, "sites": [["Ge", "4a", 0, 0, 0], ["Si", "4c", 0.25, 0.25, 0.25]], "starting_structure": "a calculated one from the Materials Project"}, "defect_in_r²SCAN": {"supercell_vectors_Å": [[-8.32, 0.0, 8.32], [0.0, 8.32, 8.32], [-8.32, 8.32, 0.0]], "the_16_nearest_atoms_from_the_guest_by_charge_Å": {"+1": [["Si", -1.26, -0.48, 1.23], ["Si", 1.23, -0.48, -1.25], ["Ge", -0.01, 1.9, -0.02], ["Ge", 0.05, -1.7, 2.78], ["Ge", 2.79, -1.7, 0.05], ["Ge", -2.81, -1.7, -0.08], ["Ge", -0.07, -1.7, -2.81], ["Si", 1.52, 2.76, 1.51], ["Si", -1.54, 2.75, -1.54], ["Si", 1.41, -3.11, 1.41], ["Si", -1.43, -3.11, -1.43], ["Ge", -2.67, 1.1, 2.65], ["Ge", 2.65, 1.1, -2.67], ["Ge", 2.76, 1.13, 2.76], ["Ge", -2.79, 1.13, -2.79], ["Si", 1.37, -0.24, 4.14]], "0": [["Si", 1.14, -0.43, -1.29], ["Si", -1.3, -0.43, 1.14], ["Ge", -0.06, 1.86, -0.08], ["Ge", -0.06, -1.65, 2.73], ["Ge", 2.74, -1.65, -0.06], ["Ge", -0.11, -1.63, -2.88], ["Ge", -2.88, -1.64, -0.12], ["Si", 1.43, 2.83, 1.41], ["Si", 1.34, -3.02, 1.34], ["Si", -1.58, 2.78, -1.57], ["Si", -1.5, -3.02, -1.5], ["Ge", -2.73, 1.13, 2.57], ["Ge", 2.57, 1.14, -2.73], ["Ge", 2.67, 1.2, 2.67], ["Ge", -2.85, 1.19, -2.85], ["Si", 1.29, -0.18, 4.06]], "-1": [["Si", -1.04, -0.4, 1.37], ["Si", 1.35, -0.49, -1.04], ["Ge", 0.52, 1.84, -0.18], ["Ge", -2.59, -1.68, 0.15], ["Ge", 0.17, -1.72, -2.66], ["Si", -1.25, 2.79, -1.34], ["Ge", 0.23, -1.63, 2.93], ["Ge", 2.99, -1.67, 0.19], ["Si", -1.24, -3.07, -1.26], ["Si", 1.67, 2.71, 1.63], ["Ge", -2.52, 1.17, -2.57], ["Si", 1.62, -3.05, 1.59], ["Ge", 2.78, 1.07, -2.46], ["Ge", -2.47, 1.07, 2.81], ["Si", -3.92, -0.22, -1.2], ["Si", -1.17, -0.23, -3.98]]}}}, "notes": {"on all the methods": ["Charges from +4 to −2 were calculated, in a supercell of 54 atoms whose images lie 11.8 Å apart. There, at one mean-value k-point, away from Γ, VASP relaxed 97 defect structures with PBEsol, and then, with r²SCAN, the best at each charge that the defect held. A relaxation stops, often at its first step in the second functional, once it is predicted to gain under 4 meV more in the first or 8 meV in the second (16 after its first step), and that gain is counted. One that runs out of steps may have up to 50 meV left. The size correction (after Kumagai and Oba) uses a static permittivity of 13.0. Of the structures in PBEsol, 48 began from random places, at charges of +1, 0, −1 and −2, and one of these came to no usable end. Where PBEsol left other forms near the best there, the lowest few were relaxed in r²SCAN too. That stage, with its finds carried to nearby charges, lowered the first supercell's own state by 0.06 eV at −1 and 0.27 eV at −2. Since the first supercell's size can decide between close structures, one more of them, at a charge of 0, was relaxed in r²SCAN in a larger one too. No clearly lower state came of that.", "Only its likeliest places and some random ones were calculated, so a lower one may have been missed.", "A guest that takes a host atom's site, and leaves that atom between the others, can count as this defect too, but the search often misses such forms. The values aren't compared with those of the two as separate defects, which may cost less.", "Only the nearest neighbours are listed, so longer bonds may be left out.", "Every value leaves out spin–orbit coupling, which in r²SCAN narrows the host's gap by 0.06 eV (7%).", "The host was relaxed with its symmetry kept. On a coarser k-mesh that both codes took, VASP's gap with the supercell's PAW files differs from our DFT code's in HSE06 by +0.009 eV (+0.9%), and in DD-RSH-CAM by +0.058 eV (+5.8%). The conduction-band bottom is set by our DFT code's gap, so depths below it from VASP's cells would change by as much against VASP's own.", "DD-RSH-CAM's share of exact exchange comes from the electronic permittivity in r²SCAN, and wasn't made self-consistent. Fitted to the screening in the random-phase approximation on r²SCAN's bands, its inverse range is 1.22 Å⁻¹.", "The search can still miss a lower structure. In 91 settled defects of a random sample, twelve further random starting structures at each charge that they held lowered the least energy at some Fermi level by over 0.1 eV in 11, in r²SCAN's first supercell. The median of those falls was 0.4 eV (17% of the gap), and the largest 1.9 eV. Counting unstable charges too, 27 of 424 states fell by over 0.1 eV. This record's values include no such further random structures.", "At a charge of −1 and −2, the stage with random starts replaced the search's earlier state, for a gain of under 0.5 eV. That earlier state didn't go on to any larger supercell or hybrid, where it could be the lower. ", "To scale any error here, 0.1 eV is 9.1% of this crystal's gap in HSE06. The tests and other runs of ours that the methods' notes cite mostly used earlier builds of the programs."], "on r²SCAN": ["Aligned by the mean electrostatic potential, HSE06's valence-band top lies 0.21 eV below r²SCAN's, and its conduction-band bottom 0.11 eV above r²SCAN's, whose gap is 0.78 eV with the supercell's settings. Unless it is said below, a deep level stays put while those edges move, so its depth changes by that edge's shift.", "With r²SCAN, VASP also relaxed the states that are stable or nearly so in a larger supercell, of 128 atoms whose images lie 15.7 Å apart, and corrected them likewise. That changed their energies by +0.17 eV at +1, +0.18 eV at 0, +0.09 eV at −1 and +0.08 eV at −2. In that cell they and the perfect crystal were last relaxed with four k-points in place of one, which by itself changed their energies by up to 0.18 eV. The results include those changes, while the structures and the relaxation that follows a capture are the first cell's. Any other charge takes the change of the nearest one that was repeated. Counting from the valence-band top, the first cell alone gave (+1/0) at 0.34 eV; (0/−1) at 0.98 eV. A still larger cell might move the formation energy by up to as much again, either way.", "At a charge of +1, with one unpaired electron and 59% of the atoms' spin on one C, it has 2 Si at 1.82 Å and 1 Ge at 1.90 Å, and one Ge atom has moved 0.8 Å away from it. At a charge of 0, it has 2 Si at 1.77 Å and 1 Ge at 1.87 Å. At a charge of −1, with one unpaired electron and 45% of the atoms' spin on one Ge, it has 2 Si at 1.77 Å and 1 Ge at 1.92 Å, and one Ge atom has moved 0.8 Å away from it.", "These energies put the crystal 14 meV per atom above its competing phases of other formulas, which is within the functional's error, so it is taken as level with them, which narrows the chemical potentials' range or fixes them. From its element at 0 K, whatever else that would form, it costs 0.59 eV less.", "At a charge of +1 the defect can capture an electron from the conduction-band bottom, which frees 0.74 eV. The atoms then move, by 1.4 amu^½ Å in mass-weighted distance, and give 0.13 eV to phonons, so the emission peaks at 0.60 eV. By the forces that set off that motion, the phonons' mean energy is 47 meV, and so the Huang–Rhys factor is 2.8. That makes the band 0.18 eV wide at half its height in the cold, and 0.22 eV at 300 K. The two states' parabolas cross 0.69 eV up, which is the classical barrier to capture without light. Any error in HSE06's gap passes into these energies. Stiff modes rule the phonons' mean energy, so the Huang–Rhys factor is a lower bound. In our tests of an earlier version of this method in GaN, emission peaks were 0.15 to 0.9 eV too low, or 4 to 26% of its gap.", "These numbers aren't settled, and are only for information. With the Fermi level at the valence-band top, the formation energy came out at 8.85 eV at a charge of +4.", "With the Fermi level at the valence-band top, the formation energy is 5.23 eV at a charge of +2. By these runs that charge is never stable, and in a larger cell the defect may not keep it.", "The chemical potentials rest on energies at 0 K in r²SCAN, by our DFT code, of the elements, the host and any competing phases, each relaxed within its symmetry and searched for lower magnetic states in small cells. Those phases were picked from lists of known and predicted crystals by earlier calculations and learned potentials' estimates, so one may have been missed. Unmeasured cells that seem to be only the host with a little of the guest weren't counted."], "on HSE06": ["Our DFT code then relaxed the perfect cell and seven of the defect's structures in HSE06, on the same lattice. The perfect cell's atoms hardly moved. The valence-band top is the perfect cell's highest level, moved by HSE06's step from its k-point to the true top, and the gap of 1.1 eV is HSE06's by our DFT code.", "At each structure's end our DFT code searched for a lower electronic state, with the net spin free. The atoms were held in that search, so it can miss a state that is lower only once they have moved. At a charge of +2 it found a state 0.04 eV lower, with a net moment of 0.0 μB, which isn't counted, since a carrier is in a band or a wide orbital there, which gains too much by exchange with itself in so small a cell.", "With r²SCAN, VASP also relaxed the states that are stable or nearly so in a larger supercell, of 128 atoms whose images lie 15.7 Å apart, and corrected them likewise. That changed their energies by +0.17 eV at +1, +0.18 eV at 0, +0.09 eV at −1 and +0.08 eV at −2. In that cell they and the perfect crystal were last relaxed with four k-points in place of one, which by itself changed their energies by up to 0.18 eV. HSE06 wasn't run in that cell, and its energies at those charges are given the same changes. Any other charge takes the change of the nearest one that was repeated.", "As the Fermi level rises through the gap, the defect's charge goes from +1 to 0, then −1. (+1/0) lies 0.30 eV above the valence-band top and 0.80 eV below the conduction-band bottom. (0/−1) lies 0.91 eV above the valence-band top and 0.18 eV below the conduction-band bottom.", "Counting from the valence-band top, the study from r²SCAN's energies, in the same gap, has (+1/0) at 0.36 eV; (0/−1) at 0.89 eV.", "At a charge of +1, with one unpaired electron and 49% of the atoms' spin on one C, it has 2 Si at 1.82 Å and 1 Ge at 1.89 Å, and one Ge atom has moved 0.8 Å away from it. At a charge of 0, it has 2 Si at 1.77 Å and 1 Ge at 1.85 Å. At a charge of −1, with one unpaired electron and 33% of the atoms' spin on one Ge, it has 2 Si at 1.77 Å and 1 Ge at 1.88 Å, and one Ge atom has moved 0.8 Å away from it.", "In HSE06 some of the charge is in a band at a charge of +4, so that state is left out.", "The defect's own relaxation in HSE06 gained 0.03 eV at +2, 0.01 eV at +1, 0.01 eV at 0, 0.03 eV at −1 and 0.01 eV at −2.", "At a charge of +1 the defect can capture an electron from the conduction-band bottom, which frees 0.80 eV. The atoms then move, by 1.4 amu^½ Å in mass-weighted distance, and give 0.14 eV to phonons, so the emission peaks at 0.65 eV. By the forces that set off that motion, the phonons' mean energy is 49 meV, and so the Huang–Rhys factor is 2.9. That makes the band 0.20 eV wide at half its height in the cold, and 0.23 eV at 300 K. The two states' parabolas cross 0.75 eV up, which is the classical barrier to capture without light. Any error in HSE06's gap passes into these energies. Stiff modes rule the phonons' mean energy, so the Huang–Rhys factor is a lower bound. This hybrid's light, as it's calculated here, wasn't checked against measurement.", "The search can miss holes that are trapped on separate anions, and the hybrid was given a further start for them only where its notes say so, on one choice of atoms. So a state with several holes may lie lower than any here, by some tenths of an eV or more, which would move or add levels on the valence band's side."], "on DD-RSH-CAM": ["Our DFT code then relaxed the perfect cell and seven of the defect's structures in DD-RSH-CAM, on the same lattice. The perfect cell's atoms hardly moved. The valence-band top is the perfect cell's highest level, moved by DD-RSH-CAM's step from its k-point to the true top, and the gap of 1.0 eV is DD-RSH-CAM's by our DFT code. DD-RSH-CAM's share of exact exchange falls from 100% at short range to 8% at long range, which is the inverse of the crystal's electronic permittivity, and is half way between at 0.4 Å.", "At each structure's end our DFT code searched for a lower electronic state, with the net spin free. The atoms were held in that search, so it can miss a state that is lower only once they have moved. At a charge of +2 it found a state 0.05 eV lower, with a net moment of 0.0 μB, which isn't counted, since a carrier is in a band or a wide orbital there, which gains too much by exchange with itself in so small a cell.", "With r²SCAN, VASP also relaxed the states that are stable or nearly so in a larger supercell, of 128 atoms whose images lie 15.7 Å apart, and corrected them likewise. That changed their energies by +0.17 eV at +1, +0.18 eV at 0, +0.09 eV at −1 and +0.08 eV at −2. In that cell they and the perfect crystal were last relaxed with four k-points in place of one, which by itself changed their energies by up to 0.18 eV. DD-RSH-CAM wasn't run in that cell, and its energies at those charges are given the same changes. Any other charge takes the change of the nearest one that was repeated.", "As the Fermi level rises through the gap, the defect's charge goes from +1 to 0, then −1. (+1/0) lies 0.30 eV above the valence-band top and 0.71 eV below the conduction-band bottom. (0/−1) lies 0.86 eV above the valence-band top and 0.15 eV below the conduction-band bottom.", "Counting from the valence-band top, the study from r²SCAN's energies, in HSE06's gap of 1.1 eV, has (+1/0) at 0.36 eV; (0/−1) at 0.89 eV. That puts (+1/0) 0.74 eV and (0/−1) 0.21 eV below HSE06's conduction-band bottom.", "At a charge of +1, with one unpaired electron and 49% of the atoms' spin on one C, it has 2 Si at 1.82 Å and 1 Ge at 1.89 Å, and one Ge atom has moved 0.8 Å away from it. At a charge of 0, it has 2 Si at 1.77 Å and 1 Ge at 1.86 Å. At a charge of −1, with one unpaired electron and 30% of the atoms' spin on one Ge, it has 2 Si at 1.77 Å and 1 Ge at 1.90 Å, and one Ge atom has moved 0.8 Å away from it.", "The defect's own relaxation in DD-RSH-CAM gained 1.65 eV at +4, 0.02 eV at +2, 0.01 eV at +1, 0.01 eV at 0, 0.02 eV at −1 and 0.01 eV at −2.", "At a charge of +1 the defect can capture an electron from the conduction-band bottom, which frees 0.71 eV. The atoms then move, by 1.5 amu^½ Å in mass-weighted distance, and give 0.15 eV to phonons, so the emission peaks at 0.56 eV. By the forces that set off that motion, the phonons' mean energy is 47 meV, and so the Huang–Rhys factor is 3.1. That makes the band 0.20 eV wide at half its height in the cold, and 0.23 eV at 300 K. The two states' parabolas cross 0.54 eV up, which is the classical barrier to capture without light. Any error in DD-RSH-CAM's gap passes into these energies. Stiff modes rule the phonons' mean energy, so the Huang–Rhys factor is a lower bound. This hybrid's light, as it's calculated here, wasn't checked against measurement."]}, "run_times": ["HSE06 single point, with a search for lower states, in our DFT code (54 atoms): 17 s on one H200.", "HSE06 relaxation, with a search for lower states, in our DFT code (54 atoms): 9 s on one H200.", "HSE06 band edges of the host in our DFT code (2 atoms): 6 s on 16 vCPUs (AMD EPYC).", "HSE06 relaxation, with a search for lower states, in our DFT code, 7 runs (55 atoms): 397 to 1,247 s each on 8 vCPUs (AMD EPYC, Intel Xeon).", "DD-RSH-CAM single point, with a search for lower states, in our DFT code (54 atoms): 19 s on one H100.", "DD-RSH-CAM relaxation, with a search for lower states, in our DFT code (54 atoms): 12 s on one H200.", "DD-RSH-CAM band edges of the host in our DFT code (2 atoms): 13 s on 16 vCPUs (AMD EPYC).", "DD-RSH-CAM relaxation, with a search for lower states, in our DFT code, 7 runs (55 atoms): 385 to 1,512 s each on 8 vCPUs (AMD EPYC, Intel Xeon).", "HSE06 single point, with a search for lower states, in our DFT code (55 atoms): 9 s on one H100.", "DD-RSH-CAM relaxation, with a search for lower states, in our DFT code (54 atoms): 13 s on one H100.", "DD-RSH-CAM single point, with a search for lower states, in our DFT code (55 atoms): 10 s on one H200.", "HSE06 single point of a reference in our DFT code (4 atoms): 16 s on 8 vCPUs (AMD EPYC).", "r²SCAN single point, with a search for lower states, in our DFT code, 4 runs (54 to 55 atoms): 26 to 98 s each on 8 vCPUs (AMD EPYC).", "r²SCAN single point of a reference in our DFT code (4 atoms): 4 s on 8 vCPUs (AMD EPYC).", "G₀W₀ of the host in our DFT code (2 atoms): 6 s on 16 vCPUs (AMD EPYC).", "G₀W₀ of a doped supercell in our DFT code (55 atoms): 57 s on 16 vCPUs (Intel Xeon)."]}